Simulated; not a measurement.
{"material": "PdIn on SiGe(001)", "family": "metallic compounds on silicon and germanium", "design": {"semiconductor": "SiGe", "face": "(001)", "contact": "PdIn"}, "name": "PdIn on SiGe(001)", "semiconductor": "SiGe", "semiconductor_face": "(001)", "contact": "PdIn", "contact_structure": "CsCl type", "contact_space_group": "Pm-3m", "spin": "none, so any magnetic order is left out", "terminating_element": null, "segregated_element": null, "method": "Periodic cells of alternating semiconductor and contact, each with two interfaces and its own orientation of the contact, which takes the strain. The learned potential PET-MAD chose each cell's endings and arrangement. Our DFT code then relaxed all but the semiconductor's middle in r²SCAN (PAW, 480 eV). A barrier joins r²SCAN's Fermi level to the bulk's HSE06 band edges through the electrostatic potential in that middle, with spin–orbit coupling in the valence edge. It and the interface energy are means of the cell's two interfaces. The interface energy is against the bulk semiconductor and the strained contact, whose strain energy is the learned potential's, at the chemical potentials given, and against the pure element for any added atoms. A relaxation has settled once its forces are under 0.12 eV/Å and the next step promises under 0.03 eV, or once they are under 0.35 eV/Å and two steps have gained under 0.03 eV.", "check_against_measurements": {"summary": "This method failed its comparison with measurements on such contacts. Against published barriers of 12 compound contacts on Si and Ge, half of them sputtered nitrides and most with one reading, it was 0.30 eV off (root mean square). The difference between two contacts was 0.36 eV off, which is worse than the 0.26 eV of predicting none, and had the right sign in only 7 of 18 pairs that differ by 0.2 eV or more. Three of the nitrides, including the worst miss, had an amorphous layer at the interface, which the calculation lacks, but it fails without them too. SiGe and interface energies are unchecked. So these values are this method's, and aren't known to be a real contact's.", "properties": {}}, "notes": ["every interface is clean and at 0 K; the search lets the outer 3 to 4 Å of each crystal mix, which for a reactive metal can take up most or all of the contact, as that may be only 11 Å thick", "the search is short and can miss the lowest arrangement, and the barriers have no image lowering or band bending", "the k-mesh is shifted to leave out the zone's centre, so states at a band's very edge aren't sampled; a negative barrier means that the Fermi level lies in the band, and its size is rough", "VASP supplied the band edges' small steps from the k-mesh to the true extrema, and the spin–orbit shift", "SiGe is an ordered crystal, which stands for the alloy with equal parts"], "electron_barrier_eV": 0.77, "hole_barrier_eV": 0.26, "hse06_band_gap_eV": 1.03, "interface_energy_J_per_m2": 0.72, "values_are": "means over the cells", "cells_without_a_result": 0, "barrier_standard_error_eV": 0.07, "barrier_standard_error_is": "from the 0.14 eV by which such a contact's cells usually scatter", "chemical_potentials_against_the_elements_eV": {"Si": 0.01, "Ge": 0.01, "Pd": -0.57, "In": -0.57}, "cells": [{"contact_face": "(111)", "contact_strains_percent": [1.8, -2.0], "area_angstrom2": 92.2, "formula": "Ge47In31Pd37Si51", "electron_barrier_eV": 0.77, "hole_barrier_eV": 0.26, "interface_energy_J_per_m2": 0.62, "k_mesh": [4, 2, 1], "largest_force_eV_per_angstrom": 0.049, "relaxation_settled": true, "thickest_mixed_layer_angstrom": 1.3, "contact_atoms": 68, "contact_atoms_over_3.6_angstrom_from_the_semiconductors": 37, "structure_from_the_learned_potential": {"lattice_angstrom": [[-7.841, 0.0, 0.0], [-3.921, -11.762, 0.0], [2.065, -0.185, 35.432]], "species": ["In", "In", "In", "In", "In", "Pd", "Pd", "Pd", "Pd", "In", "In", "In", "In", "In", "Pd", "Pd", "Pd", "Pd", "Pd", "Si", "Si", "Pd", "Si", "Si", "Pd", "Ge", "Ge", "Ge", "Si", "Ge", "Ge", "Si", "Si", "Si", "Si", "Si", "Si", "Ge", "Ge", "Ge", "Ge", "Ge", "Ge", "Si", "Si", "Si", "Si", "Si", "Si", "Ge", "Ge", "Ge", "Ge", "Ge", "Ge", "Si", "Si", "Si", "Si", "Si", "Si", "Ge", "Ge", "Ge", "Ge", "Ge", "Ge", "Si", "Si", "Si", "Si", "Si", "Si", "Ge", "Ge", "Ge", "Ge", "Ge", "Ge", "Si", "Si", "Si", "Si", "Si", "Si", "Ge", "Ge", "Ge", "Ge", "Ge", "Ge", "Si", "Si", "Si", "Si", "Si", "Si", "Ge", "Ge", "Ge", "Ge", "Ge", "Ge", "Si", "Si", "Si", "Si", "Si", "Si", "Ge", "Ge", "Ge", "Ge", "Ge", "Ge", "Si", "Si", "In", "Si", "Si", "Pd", "Pd", "Pd", "Pd", "Pd", "Pd", "In", "In", "In", "Pd", "In", "In", "Pd", "Pd", "Pd", "Pd", "In", "In", "In", "In", "In", "Pd", "Pd", "Pd", "Pd", "Pd", "In", "In", "In", "In", "In", "Pd", "Pd", "Pd", "Pd", "Pd", "In", "In", "In", "In", "In", "Pd", "Pd", "Pd", "Pd", "Pd"], "cartesian_positions_angstrom": [[-7.191, -9.572, -15.603], [-3.289, -2.529, -15.506], [-7.121, -4.904, -15.485], [-7.11, -0.158, -15.495], [-3.342, -7.19, -15.485], [-8.472, -2.669, -14.557], [-4.45, -9.651, -14.572], [-4.463, -0.128, -14.25], [-4.465, -4.829, -14.163], [-5.859, -2.376, -13.663], [-6.151, -7.126, -13.658], [-9.631, -9.293, -13.627], [-1.762, -0.288, -13.581], [-1.78, -5.284, -13.409], [-6.894, -9.762, -12.864], [-2.912, -2.718, -12.744], [-3.52, -7.342, -12.673], [-10.804, -11.689, -12.554], [-7.028, -4.608, -12.443], [-4.506, -9.463, -12.211], [-8.413, -2.694, -12.129], [-8.404, -7.412, -12.033], [-8.402, -11.636, -11.854], [-4.613, -4.177, -11.807], [-5.814, -7.819, -10.968], [-3.911, -1.875, -10.528], [-7.868, -9.548, -10.504], [-3.899, -6.054, -10.497], [-7.701, -5.82, -10.467], [-7.837, -1.361, -10.236], [-3.894, -10.566, -10.205], [-9.715, -5.872, -9.172], [-5.841, -1.96, -9.051], [-5.93, -9.837, -9.034], [-5.852, -5.966, -9.032], [-2.021, -1.861, -9.004], [-9.776, -9.809, -9.039], [-1.957, -3.918, -7.712], [-9.806, -7.804, -7.688], [-5.871, -3.941, -7.665], [-5.811, -0.006, -7.616], [-5.87, -7.885, -7.598], [-5.957, -11.74, -7.548], [-7.857, -7.849, -6.254], [-7.847, -3.919, -6.276], [-3.902, -7.837, -6.246], [-3.906, -3.918, -6.272], [-3.941, 0.002, -6.173], [0.008, 0.004, -6.262], [-7.841, -5.881, -4.852], [-7.841, -1.96, -4.852], [-3.921, -5.881, -4.852], [-3.921, -1.96, -4.852], [-7.841, -9.802, -4.852], [-3.921, -9.802, -4.852], [-5.881, -9.802, -3.465], [-5.881, -5.881, -3.465], [-9.802, -9.802, -3.465], [-1.96, -5.881, -3.465], [-1.96, -1.96, -3.465], [-5.881, -1.96, -3.465], [-5.881, -7.841, -2.079], [-5.881, -3.921, -2.079], [-9.802, -7.841, -2.079], [-1.96, -3.921, -2.079], [-5.881, -11.762, -2.079], [-9.802, -11.762, -2.079], [-3.921, -11.762, -0.693], [-3.921, -7.841, -0.693], [-7.841, -11.762, -0.693], [-7.841, -7.841, -0.693], [-7.841, -3.921, -0.693], [-3.921, -3.921, -0.693], [-3.921, -9.802, 0.693], [-3.921, -5.881, 0.693], [-7.841, -9.802, 0.693], [-7.841, -5.881, 0.693], [-7.841, -1.96, 0.693], [-3.921, -1.96, 0.693], [-5.881, -1.96, 2.079], [-9.802, -9.802, 2.079], [-1.96, -1.96, 2.079], [-5.881, -9.802, 2.079], [-5.881, -5.881, 2.079], [-1.96, -5.881, 2.079], [-9.802, -11.762, 3.465], [-9.802, -7.841, 3.465], [-5.881, -11.762, 3.465], [-5.881, -7.841, 3.465], [-5.881, -3.921, 3.465], [-1.96, -3.921, 3.465], [-3.921, -3.921, 4.852], [-7.841, -11.762, 4.852], [-7.841, -3.921, 4.852], [-3.921, -11.762, 4.852], [-3.921, -7.841, 4.852], [-7.841, -7.841, 4.852], [-3.936, -1.989, 6.288], [-7.869, -9.801, 6.267], [-7.796, -1.956, 6.236], [-3.879, -9.807, 6.178], [-3.894, -5.866, 6.259], [-7.854, -5.882, 6.243], [-5.808, -9.8, 7.523], [-5.885, -5.914, 7.607], [-1.911, -1.947, 7.608], [-1.938, -5.775, 7.704], [-9.865, -9.812, 7.698], [-5.895, -2.063, 7.752], [-5.861, -11.7, 8.942], [-5.817, -7.906, 8.954], [-9.941, -7.769, 9.004], [-6.048, -0.059, 9.088], [-1.57, -3.784, 9.11], [-6.098, -4.112, 9.151], [-7.835, -8.557, 10.064], [-7.813, -10.944, 10.114], [-3.883, -2.802, 10.439], [-0.166, -0.111, 10.604], [-4.011, -7.524, 10.594], [-7.844, -4.838, 10.734], [-4.956, -5.262, 11.254], [-1.239, -2.318, 11.326], [-4.988, -9.691, 11.383], [-5.204, -0.544, 11.529], [-9.35, -7.414, 11.516], [-2.434, -4.94, 12.252], [-6.592, -2.942, 12.267], [-6.684, -7.104, 12.289], [-7.682, -9.689, 12.281], [-10.386, -9.826, 12.378], [-2.635, -0.364, 12.551], [-7.739, -0.458, 13.018], [-4.005, -7.376, 13.042], [-3.999, -2.76, 13.247], [-7.912, -5.054, 13.623], [-5.39, -9.698, 14.138], [-5.18, -5.081, 14.231], [-1.35, -2.664, 14.263], [-9.233, -7.45, 14.273], [-5.264, -0.372, 14.303], [-2.666, -0.329, 15.368], [-10.633, -9.799, 15.189], [-6.6, -7.36, 15.22], [-2.596, -5.031, 15.261], [-6.57, -2.76, 15.167], [-7.925, -9.73, 16.035], [-3.949, -7.407, 16.058], [-7.813, -5.05, 16.314], [-3.933, -2.714, 16.124], [-7.849, -0.371, 16.101], [-1.309, -2.65, 17.118], [-5.172, -0.33, 17.113], [-5.301, -9.733, 16.967], [-9.178, -7.427, 17.116], [-5.118, -5.099, 17.106], [-2.532, -0.318, 18.139], [-10.46, -9.774, 17.985], [-6.523, -7.394, 18.102], [-2.517, -5.046, 18.108], [-6.484, -2.722, 18.006], [-7.717, -5.061, 19.164], [-3.876, -2.715, 18.924], [-7.688, -0.388, 18.97], [-7.808, -9.708, 18.936], [-3.878, -7.41, 18.886]]}, "structure_relaxed_in_r2scan": {"lattice_angstrom": [[-7.841, 0.0, 0.0], [-3.921, -11.762, 0.0], [2.014, -0.157, 35.442]], "species": ["In", "In", "In", "In", "In", "Pd", "Pd", "Pd", "Pd", "In", "In", "In", "In", "In", "Pd", "Pd", "Pd", "Pd", "Pd", "Si", "Si", "Pd", "Si", "Si", "Pd", "Ge", "Ge", "Ge", "Si", "Ge", "Ge", "Si", "Si", "Si", "Si", "Si", "Si", "Ge", "Ge", "Ge", "Ge", "Ge", "Ge", "Si", "Si", "Si", "Si", "Si", "Si", "Ge", "Ge", "Ge", "Ge", "Ge", "Ge", "Si", "Si", "Si", "Si", "Si", "Si", "Ge", "Ge", "Ge", "Ge", "Ge", "Ge", "Si", "Si", "Si", "Si", "Si", "Si", "Ge", "Ge", "Ge", "Ge", "Ge", "Ge", "Si", "Si", "Si", "Si", "Si", "Si", "Ge", "Ge", "Ge", "Ge", "Ge", "Ge", "Si", "Si", "Si", "Si", "Si", "Si", "Ge", "Ge", "Ge", "Ge", "Ge", "Ge", "Si", "Si", "Si", "Si", "Si", "Si", "Ge", "Ge", "Ge", "Ge", "Ge", "Ge", "Si", "Si", "In", "Si", "Si", "Pd", "Pd", "Pd", "Pd", "Pd", "Pd", "In", "In", "In", "Pd", "In", "In", "Pd", "Pd", "Pd", "Pd", "In", "In", "In", "In", "In", "Pd", "Pd", "Pd", "Pd", "Pd", "In", "In", "In", "In", "In", "Pd", "Pd", "Pd", "Pd", "Pd", "In", "In", "In", "In", "In", "Pd", "Pd", "Pd", "Pd", "Pd"], "cartesian_positions_angstrom": [[-7.191, -9.598, -15.581], [-3.286, -2.531, -15.489], [-7.114, -4.902, -15.488], [-7.115, -0.172, -15.461], [-3.322, -7.182, -15.501], [-8.484, -2.674, -14.525], [-4.475, -9.607, -14.626], [-4.491, -0.114, -14.309], [-4.459, -4.84, -14.215], [-5.851, -2.38, -13.636], [-6.157, -7.131, -13.672], [-9.619, -9.272, -13.632], [-1.767, -0.305, -13.568], [-1.767, -5.319, -13.453], [-6.884, -9.795, -12.844], [-2.961, -2.762, -12.72], [-3.533, -7.32, -12.71], [-10.797, -11.647, -12.568], [-7.07, -4.622, -12.454], [-4.486, -9.467, -12.246], [-8.449, -2.694, -12.118], [-8.362, -7.419, -12.039], [-8.397, -11.614, -11.873], [-4.644, -4.247, -11.848], [-5.74, -7.807, -10.977], [-3.904, -1.838, -10.531], [-7.861, -9.521, -10.491], [-3.908, -6.042, -10.458], [-7.692, -5.838, -10.457], [-7.85, -1.351, -10.243], [-3.92, -10.515, -10.193], [-9.707, -5.861, -9.152], [-5.843, -1.963, -9.066], [-5.953, -9.857, -8.988], [-5.861, -5.96, -8.993], [-2.018, -1.852, -8.987], [-9.777, -9.8, -9.035], [-1.956, -3.906, -7.706], [-9.807, -7.803, -7.683], [-5.87, -3.925, -7.664], [-5.808, -0.009, -7.629], [-5.872, -7.887, -7.584], [-5.953, -11.75, -7.524], [-7.86, -7.855, -6.247], [-7.846, -3.921, -6.274], [-3.898, -7.838, -6.237], [-3.904, -3.917, -6.27], [-3.946, -0.0, -6.166], [0.018, 0.004, -6.257], [-7.841, -5.881, -4.852], [-7.841, -1.96, -4.852], [-3.921, -5.881, -4.852], [-3.921, -1.96, -4.852], [-7.841, -9.802, -4.852], [-3.921, -9.802, -4.852], [-5.881, -9.802, -3.465], [-5.881, -5.881, -3.465], [-9.802, -9.802, -3.465], [-1.96, -5.881, -3.465], [-1.96, -1.96, -3.465], [-5.881, -1.96, -3.465], [-5.881, -7.841, -2.079], [-5.881, -3.921, -2.079], [-9.802, -7.841, -2.079], [-1.96, -3.921, -2.079], [-5.881, -11.762, -2.079], [-9.802, -11.762, -2.079], [-3.921, -11.762, -0.693], [-3.921, -7.841, -0.693], [-7.841, -11.762, -0.693], [-7.841, -7.841, -0.693], [-7.841, -3.921, -0.693], [-3.921, -3.921, -0.693], [-3.921, -9.802, 0.693], [-3.921, -5.881, 0.693], [-7.841, -9.802, 0.693], [-7.841, -5.881, 0.693], [-7.841, -1.96, 0.693], [-3.921, -1.96, 0.693], [-5.881, -1.96, 2.079], [-9.802, -9.802, 2.079], [-1.96, -1.96, 2.079], [-5.881, -9.802, 2.079], [-5.881, -5.881, 2.079], [-1.96, -5.881, 2.079], [-9.802, -11.762, 3.465], [-9.802, -7.841, 3.465], [-5.881, -11.762, 3.465], [-5.881, -7.841, 3.465], [-5.881, -3.921, 3.465], [-1.96, -3.921, 3.465], [-3.921, -3.921, 4.852], [-7.841, -11.762, 4.852], [-7.841, -3.921, 4.852], [-3.921, -11.762, 4.852], [-3.921, -7.841, 4.852], [-7.841, -7.841, 4.852], [-3.931, -1.986, 6.28], [-7.859, -9.803, 6.278], [-7.795, -1.953, 6.222], [-3.872, -9.807, 6.174], [-3.901, -5.865, 6.244], [-7.865, -5.879, 6.235], [-5.791, -9.808, 7.528], [-5.889, -5.914, 7.577], [-1.903, -1.959, 7.598], [-1.956, -5.789, 7.682], [-9.866, -9.812, 7.694], [-5.901, -2.062, 7.727], [-5.831, -11.728, 8.949], [-5.8, -7.886, 8.94], [-9.95, -7.773, 9.006], [-6.046, -0.065, 9.089], [-1.615, -3.814, 9.093], [-6.087, -4.098, 9.114], [-7.818, -8.555, 10.032], [-7.796, -10.951, 10.087], [-3.889, -2.809, 10.484], [-0.136, -0.089, 10.619], [-4.018, -7.548, 10.596], [-7.839, -4.789, 10.709], [-4.993, -5.241, 11.272], [-1.247, -2.314, 11.351], [-4.894, -9.714, 11.482], [-5.195, -0.548, 11.556], [-9.357, -7.441, 11.518], [-2.447, -4.961, 12.258], [-6.575, -2.926, 12.29], [-6.7, -7.118, 12.287], [-7.629, -9.699, 12.241], [-10.321, -9.838, 12.459], [-2.638, -0.366, 12.566], [-7.75, -0.458, 13.071], [-4.022, -7.347, 13.044], [-3.978, -2.782, 13.296], [-7.895, -5.045, 13.614], [-5.402, -9.678, 14.179], [-5.191, -5.089, 14.232], [-1.353, -2.668, 14.268], [-9.238, -7.46, 14.274], [-5.258, -0.368, 14.33], [-2.66, -0.334, 15.378], [-10.609, -9.81, 15.247], [-6.619, -7.343, 15.281], [-2.608, -5.046, 15.279], [-6.57, -2.751, 15.174], [-7.932, -9.729, 16.062], [-3.961, -7.409, 16.059], [-7.844, -5.043, 16.307], [-3.939, -2.718, 16.146], [-7.865, -0.37, 16.122], [-1.324, -2.686, 17.134], [-5.21, -0.307, 17.136], [-5.346, -9.678, 17.013], [-9.204, -7.421, 17.113], [-5.18, -5.106, 17.106], [-2.552, -0.314, 18.152], [-10.485, -9.768, 18.011], [-6.556, -7.376, 18.156], [-2.572, -5.036, 18.139], [-6.504, -2.712, 18.034], [-7.777, -5.037, 19.129], [-3.897, -2.662, 18.939], [-7.721, -0.383, 18.98], [-7.829, -9.72, 18.977], [-3.92, -7.442, 18.905]]}}, {"contact_face": "(100)", "contact_strains_percent": [-5.1, -5.1], "area_angstrom2": 76.9, "formula": "Ge40In32Pd42Si46", "electron_barrier_eV": 0.72, "hole_barrier_eV": 0.31, "interface_energy_J_per_m2": 0.75, "k_mesh": [4, 4, 1], "largest_force_eV_per_angstrom": 0.093, "relaxation_settled": true, "thickest_mixed_layer_angstrom": 0.8, "contact_atoms": 74, "contact_atoms_over_3.6_angstrom_from_the_semiconductors": 46, "structure_from_the_learned_potential": {"lattice_angstrom": [[3.921, 7.841, 0.0], [-7.841, 3.921, 0.0], [-3.569, 1.827, 40.029]], "species": ["In", "In", "In", "In", "In", "In", "In", "In", "Pd", "Pd", "Pd", "Pd", "Pd", "Pd", "Pd", "Pd", "Si", "Si", "Pd", "Si", "Si", "Si", "Pd", "Ge", "Ge", "Ge", "Ge", "Ge", "Si", "Si", "Si", "Si", "Si", "Ge", "Ge", "Ge", "Ge", "Ge", "Si", "Si", "Si", "Si", "Si", "Ge", "Ge", "Ge", "Ge", "Ge", "Si", "Si", "Si", "Si", "Si", "Ge", "Ge", "Ge", "Ge", "Ge", "Si", "Si", "Si", "Si", "Si", "Ge", "Ge", "Ge", "Ge", "Ge", "Si", "Si", "Si", "Si", "Si", "Ge", "Ge", "Ge", "Ge", "Ge", "Si", "Si", "Si", "Si", "Si", "Ge", "Ge", "Ge", "Ge", "Ge", "Si", "Si", "Si", "Si", "Si", "Ge", "Ge", "Ge", "Ge", "Ge", "Si", "Si", "Si", "Pd", "Si", "Si", "Si", "Pd", "Pd", "Pd", "Pd", "Pd", "Pd", "Pd", "In", "In", "In", "In", "In", "In", "In", "In", "Pd", "Pd", "Pd", "Pd", "Pd", "Pd", "Pd", "Pd", "In", "In", "In", "In", "In", "In", "In", "In", "Pd", "Pd", "Pd", "Pd", "Pd", "Pd", "Pd", "Pd", "In", "In", "In", "In", "In", "In", "In", "In", "Pd", "Pd", "Pd", "Pd", "Pd", "Pd", "Pd", "Pd"], "cartesian_positions_angstrom": [[1.024, 9.226, -15.448], [-4.752, 7.07, -15.41], [-0.942, 5.099, -15.417], [-2.874, 11.105, -15.244], [-3.878, 4.242, -15.376], [0.175, 2.326, -15.19], [-1.698, 7.925, -15.125], [1.914, 6.15, -14.992], [-3.671, 8.999, -13.777], [2.779, 8.453, -13.613], [-0.786, 10.07, -13.551], [-2.007, 3.454, -13.354], [-3.263, 6.079, -13.253], [1.643, 3.833, -13.164], [-5.904, 4.822, -13.153], [-0.451, 6.077, -12.998], [0.558, 8.228, -12.482], [-3.931, 4.024, -11.97], [2.128, 6.362, -11.977], [-4.237, 7.81, -11.796], [-0.249, 3.825, -11.804], [-7.613, 3.96, -11.757], [-1.74, 8.19, -11.499], [-3.822, 2.026, -10.563], [-0.118, 5.842, -10.46], [-3.976, 5.877, -10.38], [-3.746, 9.79, -10.394], [-0.008, 1.939, -10.329], [1.967, 5.906, -9.156], [-1.803, 9.744, -9.058], [-2.005, 5.931, -9.008], [-1.984, 1.952, -9.018], [-5.904, 5.885, -8.969], [1.958, 3.964, -7.659], [1.95, 7.819, -7.661], [-1.972, 3.928, -7.639], [-5.868, 3.893, -7.637], [-1.947, 7.848, -7.59], [0.016, 7.832, -6.233], [-3.922, 3.921, -6.237], [-3.931, 7.858, -6.245], [-0.002, -0.012, -6.26], [-0.001, 3.93, -6.255], [-3.921, 1.96, -4.852], [-3.921, 5.881, -4.852], [-3.921, 9.802, -4.852], [0.0, 1.96, -4.852], [0.0, 5.881, -4.852], [1.96, 5.881, -3.465], [-1.96, 1.96, -3.465], [-1.96, 5.881, -3.465], [-1.96, 9.802, -3.465], [-5.881, 5.881, -3.465], [1.96, 7.841, -2.079], [-1.96, 3.921, -2.079], [-1.96, 7.841, -2.079], [-5.881, 3.921, -2.079], [1.96, 3.921, -2.079], [-3.921, 7.841, -0.693], [0.0, 0.0, -0.693], [0.0, 3.921, -0.693], [0.0, 7.841, -0.693], [-3.921, 3.921, -0.693], [-3.921, 9.802, 0.693], [0.0, 1.96, 0.693], [0.0, 5.881, 0.693], [-3.921, 1.96, 0.693], [-3.921, 5.881, 0.693], [-1.96, 5.881, 2.079], [-1.96, 9.802, 2.079], [-5.881, 5.881, 2.079], [1.96, 5.881, 2.079], [-1.96, 1.96, 2.079], [-1.96, 7.841, 3.465], [-5.881, 3.921, 3.465], [1.96, 3.921, 3.465], [1.96, 7.841, 3.465], [-1.96, 3.921, 3.465], [0.0, 3.921, 4.852], [0.0, 7.841, 4.852], [-3.921, 3.921, 4.852], [-3.921, 7.841, 4.852], [0.0, 0.0, 4.852], [0.013, 5.878, 6.24], [-3.901, 1.963, 6.239], [-3.936, 5.871, 6.253], [-3.913, 9.816, 6.249], [0.013, 1.951, 6.24], [-1.957, 5.894, 7.609], [-1.943, 9.81, 7.623], [-1.932, 1.995, 7.632], [-5.9, 5.773, 7.674], [1.974, 5.861, 7.673], [1.719, 7.881, 8.97], [-5.899, 7.76, 8.991], [-2.048, 7.847, 8.976], [-1.932, 3.967, 9.01], [-5.82, 3.836, 9.138], [0.021, 4.098, 10.431], [-3.934, 7.686, 10.444], [-0.195, 8.095, 10.475], [2.424, 5.758, 10.677], [-3.797, 3.967, 10.578], [-3.522, 11.237, 10.923], [0.135, 1.934, 11.43], [2.111, 8.384, 11.408], [-0.158, 6.096, 11.747], [-3.047, 5.949, 11.791], [-0.405, 9.95, 12.014], [-5.637, 4.874, 12.109], [-3.254, 9.142, 12.254], [-1.665, 3.354, 12.257], [2.255, 6.106, 13.549], [-1.437, 7.869, 13.802], [-4.493, 7.068, 13.825], [1.453, 9.033, 13.983], [-3.562, 4.125, 14.068], [0.482, 2.155, 14.108], [-2.484, 10.957, 14.067], [-0.616, 5.006, 14.146], [0.484, 7.016, 15.709], [1.524, 4.175, 15.646], [-3.496, 8.97, 15.62], [-2.577, 6.091, 15.796], [-1.547, 3.068, 15.859], [3.36, 7.966, 15.706], [-5.438, 5.084, 15.876], [-0.529, 9.874, 15.738], [1.419, 8.948, 17.565], [2.425, 6.029, 17.532], [-2.519, 10.905, 17.524], [-1.544, 8.001, 17.511], [-0.519, 5.063, 17.53], [0.44, 2.136, 17.579], [-4.473, 7.074, 17.58], [-3.487, 4.07, 17.579], [0.427, 7.014, 19.311], [1.421, 4.114, 19.38], [-3.452, 8.992, 19.429], [-2.473, 6.057, 19.31], [-1.53, 3.096, 19.364], [3.38, 7.972, 19.328], [-5.442, 5.042, 19.332], [-0.56, 9.928, 19.305], [1.374, 8.961, 21.139], [2.388, 6.064, 21.158], [-2.487, 10.933, 21.156], [-1.479, 7.992, 21.198], [-0.551, 5.081, 21.145], [0.421, 2.1, 21.116], [-4.423, 7.01, 21.104], [-3.488, 4.062, 21.138], [0.46, 7.034, 23.073], [1.448, 4.092, 22.826], [-3.434, 8.956, 22.951], [-2.451, 6.046, 22.98], [-1.576, 3.056, 22.887], [3.309, 7.988, 22.921], [-5.416, 5.082, 22.853], [-0.562, 9.933, 23.075]]}, "structure_relaxed_in_r2scan": {"lattice_angstrom": [[3.921, 7.841, 0.0], [-7.841, 3.921, 0.0], [-3.558, 1.838, 39.975]], "species": ["In", "In", "In", "In", "In", "In", "In", "In", "Pd", "Pd", "Pd", "Pd", "Pd", "Pd", "Pd", "Pd", "Si", "Si", "Pd", "Si", "Si", "Si", "Pd", "Ge", "Ge", "Ge", "Ge", "Ge", "Si", "Si", "Si", "Si", "Si", "Ge", "Ge", "Ge", "Ge", "Ge", "Si", "Si", "Si", "Si", "Si", "Ge", "Ge", "Ge", "Ge", "Ge", "Si", "Si", "Si", "Si", "Si", "Ge", "Ge", "Ge", "Ge", "Ge", "Si", "Si", "Si", "Si", "Si", "Ge", "Ge", "Ge", "Ge", "Ge", "Si", "Si", "Si", "Si", "Si", "Ge", "Ge", "Ge", "Ge", "Ge", "Si", "Si", "Si", "Si", "Si", "Ge", "Ge", "Ge", "Ge", "Ge", "Si", "Si", "Si", "Si", "Si", "Ge", "Ge", "Ge", "Ge", "Ge", "Si", "Si", "Si", "Pd", "Si", "Si", "Si", "Pd", "Pd", "Pd", "Pd", "Pd", "Pd", "Pd", "In", "In", "In", "In", "In", "In", "In", "In", "Pd", "Pd", "Pd", "Pd", "Pd", "Pd", "Pd", "Pd", "In", "In", "In", "In", "In", "In", "In", "In", "Pd", "Pd", "Pd", "Pd", "Pd", "Pd", "Pd", "Pd", "In", "In", "In", "In", "In", "In", "In", "In", "Pd", "Pd", "Pd", "Pd", "Pd", "Pd", "Pd", "Pd"], "cartesian_positions_angstrom": [[1.063, 9.228, -15.416], [-4.78, 7.069, -15.385], [-0.954, 5.105, -15.418], [-2.886, 11.093, -15.214], [-3.858, 4.235, -15.368], [0.152, 2.337, -15.119], [-1.7, 7.936, -15.089], [1.883, 6.13, -14.984], [-3.695, 9.006, -13.746], [2.81, 8.373, -13.6], [-0.76, 10.067, -13.595], [-2.009, 3.472, -13.332], [-3.237, 6.11, -13.299], [1.659, 3.846, -13.124], [-5.865, 4.851, -13.213], [-0.432, 6.076, -13.001], [0.608, 8.218, -12.455], [-3.94, 4.03, -11.961], [2.095, 6.383, -11.839], [-4.212, 7.757, -11.758], [-0.256, 3.825, -11.759], [-7.542, 3.957, -11.749], [-1.709, 8.234, -11.673], [-3.856, 2.034, -10.563], [-0.148, 5.812, -10.438], [-4.008, 5.847, -10.343], [-3.673, 9.786, -10.429], [0.005, 1.914, -10.328], [1.968, 5.911, -9.163], [-1.791, 9.776, -8.985], [-2.025, 5.922, -8.985], [-1.979, 1.952, -9.023], [-5.926, 5.875, -8.934], [1.966, 3.974, -7.671], [1.946, 7.815, -7.673], [-1.975, 3.924, -7.639], [-5.881, 3.904, -7.595], [-1.951, 7.848, -7.586], [0.016, 7.829, -6.233], [-3.916, 3.92, -6.226], [-3.934, 7.858, -6.241], [-0.021, -0.012, -6.248], [0.004, 3.93, -6.26], [-3.921, 1.96, -4.852], [-3.921, 5.881, -4.852], [-3.921, 9.802, -4.852], [0.0, 1.96, -4.852], [0.0, 5.881, -4.852], [1.96, 5.881, -3.465], [-1.96, 1.96, -3.465], [-1.96, 5.881, -3.465], [-1.96, 9.802, -3.465], [-5.881, 5.881, -3.465], [1.96, 7.841, -2.079], [-1.96, 3.921, -2.079], [-1.96, 7.841, -2.079], [-5.881, 3.921, -2.079], [1.96, 3.921, -2.079], [-3.921, 7.841, -0.693], [0.0, 0.0, -0.693], [0.0, 3.921, -0.693], [0.0, 7.841, -0.693], [-3.921, 3.921, -0.693], [-3.921, 9.802, 0.693], [0.0, 1.96, 0.693], [0.0, 5.881, 0.693], [-3.921, 1.96, 0.693], [-3.921, 5.881, 0.693], [-1.96, 5.881, 2.079], [-1.96, 9.802, 2.079], [-5.881, 5.881, 2.079], [1.96, 5.881, 2.079], [-1.96, 1.96, 2.079], [-1.96, 7.841, 3.465], [-5.881, 3.921, 3.465], [1.96, 3.921, 3.465], [1.96, 7.841, 3.465], [-1.96, 3.921, 3.465], [0.0, 3.921, 4.852], [0.0, 7.841, 4.852], [-3.921, 3.921, 4.852], [-3.921, 7.841, 4.852], [0.0, 0.0, 4.852], [0.009, 5.877, 6.238], [-3.897, 1.962, 6.235], [-3.937, 5.874, 6.255], [-3.914, 9.815, 6.252], [0.009, 1.956, 6.232], [-1.956, 5.888, 7.609], [-1.933, 9.798, 7.614], [-1.926, 1.99, 7.633], [-5.91, 5.76, 7.657], [1.969, 5.862, 7.659], [1.65, 7.88, 8.946], [-5.876, 7.75, 8.989], [-2.041, 7.836, 8.986], [-1.955, 3.964, 9.026], [-5.829, 3.823, 9.129], [0.03, 4.099, 10.409], [-3.934, 7.694, 10.436], [-0.194, 8.087, 10.511], [2.44, 5.78, 10.672], [-3.839, 4.015, 10.571], [-3.516, 11.258, 10.939], [0.145, 1.947, 11.478], [2.122, 8.41, 11.389], [-0.154, 6.049, 11.768], [-3.056, 5.973, 11.806], [-0.413, 9.985, 12.02], [-5.643, 4.887, 12.194], [-3.254, 9.143, 12.266], [-1.734, 3.424, 12.1], [2.251, 6.137, 13.532], [-1.413, 7.863, 13.759], [-4.49, 7.076, 13.832], [1.488, 9.076, 13.967], [-3.542, 4.117, 14.06], [0.471, 2.155, 14.157], [-2.463, 10.939, 14.073], [-0.649, 4.96, 14.148], [0.471, 7.012, 15.678], [1.551, 4.233, 15.607], [-3.47, 8.964, 15.64], [-2.571, 6.114, 15.785], [-1.549, 3.054, 15.94], [3.351, 7.912, 15.713], [-5.431, 5.09, 15.855], [-0.516, 9.836, 15.738], [1.422, 8.913, 17.558], [2.423, 6.02, 17.526], [-2.508, 10.905, 17.507], [-1.543, 7.989, 17.494], [-0.503, 5.069, 17.515], [0.471, 2.131, 17.566], [-4.482, 7.08, 17.579], [-3.491, 4.085, 17.565], [0.409, 7.006, 19.305], [1.43, 4.135, 19.405], [-3.439, 8.999, 19.429], [-2.481, 6.068, 19.33], [-1.529, 3.076, 19.289], [3.395, 7.966, 19.307], [-5.423, 5.048, 19.342], [-0.566, 9.898, 19.293], [1.388, 8.964, 21.115], [2.392, 6.08, 21.138], [-2.484, 10.942, 21.149], [-1.476, 7.991, 21.199], [-0.562, 5.068, 21.128], [0.411, 2.108, 21.109], [-4.42, 7.028, 21.1], [-3.468, 4.042, 21.117], [0.445, 7.045, 23.039], [1.437, 4.125, 22.798], [-3.44, 8.978, 22.92], [-2.457, 6.04, 22.934], [-1.587, 3.054, 22.902], [3.299, 7.976, 22.921], [-5.396, 5.078, 22.782], [-0.55, 9.921, 23.037]]}}, {"contact_face": "(110)", "contact_strains_percent": [3.9, -2.0], "area_angstrom2": 92.2, "formula": "Ge54In35Pd38Si54", "electron_barrier_eV": 0.84, "hole_barrier_eV": 0.2, "interface_energy_J_per_m2": 0.79, "k_mesh": [6, 2, 1], "largest_force_eV_per_angstrom": 0.045, "relaxation_settled": true, "thickest_mixed_layer_angstrom": 0.0, "contact_atoms": 73, "contact_atoms_over_3.6_angstrom_from_the_semiconductors": 48, "structure_from_the_learned_potential": {"lattice_angstrom": [[3.921, 3.921, 0.0], [-11.762, 11.762, 0.0], [-5.972, 2.895, 39.343]], "species": ["In", "In", "In", "In", "In", "Pd", "Pd", "Pd", "Pd", "In", "Pd", "Pd", "Pd", "Pd", "In", "In", "In", "Pd", "Pd", "In", "In", "In", "Pd", "Pd", "Pd", "Si", "Si", "Si", "Si", "Si", "Si", "Ge", "Ge", "Ge", "Ge", "Ge", "Ge", "Si", "Si", "Si", "Si", "Si", "Si", "Ge", "Ge", "Ge", "Ge", "Ge", "Ge", "Si", "Si", "Si", "Si", "Si", "Si", "Ge", "Ge", "Ge", "Ge", "Ge", "Ge", "Si", "Si", "Si", "Si", "Si", "Si", "Ge", "Ge", "Ge", "Ge", "Ge", "Ge", "Si", "Si", "Si", "Si", "Si", "Si", "Ge", "Ge", "Ge", "Ge", "Ge", "Ge", "Si", "Si", "Si", "Si", "Si", "Si", "Ge", "Ge", "Ge", "Ge", "Ge", "Ge", "Si", "Si", "Si", "Si", "Si", "Si", "Ge", "Ge", "Ge", "Ge", "Ge", "Ge", "Si", "Si", "Si", "Si", "Si", "Si", "Ge", "Ge", "Ge", "Ge", "Ge", "Ge", "Si", "Si", "Si", "Si", "Si", "Si", "Ge", "Ge", "Ge", "Ge", "Ge", "Ge", "Pd", "Pd", "In", "In", "In", "Pd", "Pd", "In", "Pd", "In", "Pd", "Pd", "Pd", "Pd", "Pd", "In", "Pd", "In", "Pd", "In", "Pd", "In", "In", "In", "Pd", "Pd", "Pd", "Pd", "Pd", "Pd", "In", "In", "In", "In", "In", "In", "Pd", "Pd", "Pd", "Pd", "Pd", "Pd", "In", "In", "In", "In", "In", "In"], "cartesian_positions_angstrom": [[-3.146, 7.93, -16.472], [-6.667, 8.463, -16.394], [-0.02, 7.352, -16.433], [-6.21, 12.963, -16.242], [-0.823, 2.693, -16.232], [1.219, 4.588, -16.36], [-1.908, 5.294, -16.434], [-5.172, 6.029, -16.481], [-4.63, 10.361, -16.345], [-9.352, 13.705, -15.92], [-8.208, 10.961, -16.151], [-11.375, 11.818, -16.08], [-4.663, 8.13, -14.252], [-8.503, 8.567, -14.091], [-3.616, 5.623, -14.183], [-0.349, 5.515, -14.111], [-6.334, 10.333, -14.022], [0.581, 2.907, -13.941], [-7.565, 12.754, -13.878], [-2.887, 10.266, -14.026], [2.68, 4.606, -13.8], [-9.74, 11.144, -13.647], [-1.913, 7.774, -13.382], [-2.179, 3.452, -13.383], [-6.396, 8.323, -12.087], [-3.91, 7.857, -11.958], [-0.34, 3.731, -11.865], [-0.067, 7.751, -11.87], [-11.543, 11.732, -11.78], [-4.816, 11.859, -11.741], [-7.246, 11.915, -11.657], [-3.982, 9.834, -10.532], [-3.929, 5.867, -10.505], [-0.054, 5.765, -10.479], [-7.826, 9.904, -10.423], [0.036, 1.9, -10.374], [-7.804, 13.801, -10.307], [-1.984, 9.832, -9.122], [1.92, 5.824, -9.062], [-1.995, 5.86, -9.064], [-5.873, 9.763, -9.032], [1.973, 1.982, -8.974], [-9.747, 9.872, -8.968], [-1.977, 7.855, -7.697], [-1.996, 3.895, -7.672], [-5.873, 7.814, -7.639], [-5.847, 11.763, -7.647], [1.947, 3.932, -7.598], [-9.775, 11.8, -7.57], [-7.827, 7.837, -6.242], [-7.799, 11.772, -6.232], [-0.027, 7.84, -6.265], [-3.911, 7.838, -6.256], [-0.001, 0.007, -6.226], [-0.036, 3.917, -6.248], [-7.841, 9.802, -4.852], [-7.841, 13.722, -4.852], [-3.921, 5.881, -4.852], [-3.921, 9.802, -4.852], [0.0, 1.96, -4.852], [0.0, 5.881, -4.852], [-5.881, 5.881, -3.465], [-5.881, 9.802, -3.465], [1.96, 5.881, -3.465], [-1.96, 5.881, -3.465], [-9.802, 9.802, -3.465], [1.96, 1.96, -3.465], [-5.881, 7.841, -2.079], [-5.881, 11.762, -2.079], [-1.96, 3.921, -2.079], [-1.96, 7.841, -2.079], [-9.802, 11.762, -2.079], [1.96, 3.921, -2.079], [0.0, 7.841, -0.693], [-3.921, 7.841, -0.693], [0.0, 0.0, -0.693], [0.0, 3.921, -0.693], [-3.921, 11.762, -0.693], [-7.841, 11.762, -0.693], [-3.921, 5.881, 0.693], [-3.921, 9.802, 0.693], [0.0, 1.96, 0.693], [0.0, 5.881, 0.693], [-7.841, 9.802, 0.693], [-7.841, 13.722, 0.693], [1.96, 5.881, 2.079], [-1.96, 5.881, 2.079], [-9.802, 9.802, 2.079], [1.96, 1.96, 2.079], [-5.881, 5.881, 2.079], [-5.881, 9.802, 2.079], [-1.96, 3.921, 3.465], [-1.96, 7.841, 3.465], [-9.802, 11.762, 3.465], [1.96, 3.921, 3.465], [-5.881, 7.841, 3.465], [-5.881, 11.762, 3.465], [0.0, 0.0, 4.852], [0.0, 3.921, 4.852], [-3.921, 11.762, 4.852], [-7.841, 11.762, 4.852], [0.0, 7.841, 4.852], [-3.921, 7.841, 4.852], [-0.02, 1.961, 6.248], [0.02, 5.884, 6.257], [-7.871, 9.79, 6.239], [-7.843, 13.727, 6.24], [-3.901, 5.888, 6.257], [-3.908, 9.792, 6.232], [-5.888, 9.731, 7.581], [1.948, 1.982, 7.611], [-1.953, 9.799, 7.639], [-5.905, 13.723, 7.662], [-1.93, 5.924, 7.658], [-1.957, 1.946, 7.688], [-5.926, 11.664, 8.94], [-9.821, 11.824, 9.022], [-5.889, 7.816, 9.049], [-1.934, 3.957, 9.027], [-1.935, 7.888, 9.084], [1.966, 3.874, 9.092], [-4.003, 11.711, 10.354], [-7.846, 11.706, 10.388], [-3.932, 7.862, 10.47], [-11.736, 11.73, 10.489], [-0.015, 3.919, 10.478], [-3.853, 4.051, 10.476], [-8.476, 9.728, 11.632], [-7.184, 13.62, 11.712], [-4.014, 9.828, 11.815], [-0.234, 1.936, 11.895], [0.156, 5.97, 11.772], [-3.484, 6.004, 11.942], [1.772, 5.839, 13.597], [-1.557, 6.639, 13.436], [-5.948, 10.424, 13.669], [-2.141, 9.448, 13.654], [2.88, 3.41, 13.893], [-3.458, 4.684, 14.068], [-8.092, 8.727, 13.916], [-0.594, 4.168, 14.046], [-4.495, 7.81, 13.689], [-9.391, 11.144, 14.023], [0.805, 1.66, 14.125], [-7.323, 12.944, 14.127], [-4.2, 9.84, 15.926], [1.207, 3.958, 16.22], [-7.491, 10.665, 16.144], [0.079, 6.662, 15.989], [-11.144, 11.244, 16.304], [-6.259, 7.96, 15.898], [-5.181, 5.272, 16.274], [-3.097, 7.086, 15.904], [-1.842, 4.647, 16.449], [-5.58, 12.594, 16.224], [-0.767, 1.971, 16.337], [-9.129, 13.176, 16.335], [-4.678, 7.627, 18.236], [-1.577, 6.935, 18.367], [-7.734, 8.347, 18.326], [0.927, 1.666, 18.597], [-7.293, 12.837, 18.435], [-2.404, 2.391, 18.552], [-2.751, 9.563, 18.451], [-3.567, 4.972, 18.558], [-5.806, 10.262, 18.324], [2.893, 3.642, 18.555], [-9.261, 10.88, 18.406], [-0.334, 4.28, 18.62], [-5.061, 5.154, 20.955], [-2.085, 4.494, 20.94], [-4.304, 9.785, 20.744], [-10.936, 11.141, 20.666], [-7.497, 10.536, 20.572], [1.22, 3.886, 20.859], [-3.138, 7.165, 20.756], [-0.084, 6.471, 20.895], [-6.257, 7.847, 20.643], [-8.991, 13.099, 20.681], [-5.556, 12.5, 20.6], [-0.726, 1.919, 20.85]]}, "structure_relaxed_in_r2scan": {"lattice_angstrom": [[3.921, 3.921, 0.0], [-11.762, 11.762, 0.0], [-5.95, 3.005, 39.385]], "species": ["In", "In", "In", "In", "In", "Pd", "Pd", "Pd", "Pd", "In", "Pd", "Pd", "Pd", "Pd", "In", "In", "In", "Pd", "Pd", "In", "In", "In", "Pd", "Pd", "Pd", "Si", "Si", "Si", "Si", "Si", "Si", "Ge", "Ge", "Ge", "Ge", "Ge", "Ge", "Si", "Si", "Si", "Si", "Si", "Si", "Ge", "Ge", "Ge", "Ge", "Ge", "Ge", "Si", "Si", "Si", "Si", "Si", "Si", "Ge", "Ge", "Ge", "Ge", "Ge", "Ge", "Si", "Si", "Si", "Si", "Si", "Si", "Ge", "Ge", "Ge", "Ge", "Ge", "Ge", "Si", "Si", "Si", "Si", "Si", "Si", "Ge", "Ge", "Ge", "Ge", "Ge", "Ge", "Si", "Si", "Si", "Si", "Si", "Si", "Ge", "Ge", "Ge", "Ge", "Ge", "Ge", "Si", "Si", "Si", "Si", "Si", "Si", "Ge", "Ge", "Ge", "Ge", "Ge", "Ge", "Si", "Si", "Si", "Si", "Si", "Si", "Ge", "Ge", "Ge", "Ge", "Ge", "Ge", "Si", "Si", "Si", "Si", "Si", "Si", "Ge", "Ge", "Ge", "Ge", "Ge", "Ge", "Pd", "Pd", "In", "In", "In", "Pd", "Pd", "In", "Pd", "In", "Pd", "Pd", "Pd", "Pd", "Pd", "In", "Pd", "In", "Pd", "In", "Pd", "In", "In", "In", "Pd", "Pd", "Pd", "Pd", "Pd", "Pd", "In", "In", "In", "In", "In", "In", "Pd", "Pd", "Pd", "Pd", "Pd", "Pd", "In", "In", "In", "In", "In", "In"], "cartesian_positions_angstrom": [[-3.204, 7.906, -16.505], [-6.696, 8.426, -16.403], [0.001, 7.328, -16.47], [-6.296, 12.882, -16.263], [-0.76, 2.704, -16.25], [1.262, 4.618, -16.376], [-1.923, 5.321, -16.371], [-5.226, 5.999, -16.419], [-4.685, 10.337, -16.342], [-9.373, 13.666, -15.908], [-8.252, 10.82, -16.078], [-11.336, 11.7, -16.177], [-4.657, 8.106, -14.225], [-8.563, 8.456, -14.09], [-3.632, 5.6, -14.15], [-0.307, 5.565, -14.076], [-6.389, 10.248, -13.962], [0.657, 3.001, -13.922], [-7.626, 12.639, -13.879], [-2.888, 10.223, -14.012], [2.754, 4.694, -13.85], [-9.797, 11.027, -13.652], [-1.925, 7.746, -13.287], [-2.12, 3.5, -13.386], [-6.428, 8.243, -12.097], [-3.93, 7.885, -11.876], [-0.344, 3.772, -11.823], [-0.01, 7.771, -11.826], [-11.552, 11.747, -11.78], [-4.825, 11.83, -11.667], [-7.221, 11.899, -11.619], [-3.954, 9.835, -10.444], [-3.92, 5.877, -10.472], [-0.034, 5.78, -10.452], [-7.826, 9.887, -10.412], [0.048, 1.918, -10.379], [-7.821, 13.808, -10.317], [-1.962, 9.84, -9.065], [1.944, 5.831, -9.043], [-1.98, 5.877, -9.037], [-5.878, 9.762, -8.989], [1.972, 1.988, -8.961], [-9.768, 9.887, -8.957], [-1.969, 7.858, -7.67], [-1.981, 3.902, -7.664], [-5.876, 7.823, -7.604], [-5.862, 11.773, -7.645], [1.958, 3.936, -7.589], [-9.78, 11.807, -7.564], [-7.84, 7.839, -6.235], [-7.807, 11.773, -6.227], [-0.014, 7.841, -6.257], [-3.907, 7.841, -6.242], [0.002, 0.006, -6.219], [-0.025, 3.918, -6.245], [-7.841, 9.802, -4.852], [-7.841, 13.722, -4.852], [-3.921, 5.881, -4.852], [-3.921, 9.802, -4.852], [0.0, 1.96, -4.852], [0.0, 5.881, -4.852], [-5.881, 5.881, -3.465], [-5.881, 9.802, -3.465], [1.96, 5.881, -3.465], [-1.96, 5.881, -3.465], [-9.802, 9.802, -3.465], [1.96, 1.96, -3.465], [-5.881, 7.841, -2.079], [-5.881, 11.762, -2.079], [-1.96, 3.921, -2.079], [-1.96, 7.841, -2.079], [-9.802, 11.762, -2.079], [1.96, 3.921, -2.079], [0.0, 7.841, -0.693], [-3.921, 7.841, -0.693], [0.0, 0.0, -0.693], [0.0, 3.921, -0.693], [-3.921, 11.762, -0.693], [-7.841, 11.762, -0.693], [-3.921, 5.881, 0.693], [-3.921, 9.802, 0.693], [0.0, 1.96, 0.693], [0.0, 5.881, 0.693], [-7.841, 9.802, 0.693], [-7.841, 13.722, 0.693], [1.96, 5.881, 2.079], [-1.96, 5.881, 2.079], [-9.802, 9.802, 2.079], [1.96, 1.96, 2.079], [-5.881, 5.881, 2.079], [-5.881, 9.802, 2.079], [-1.96, 3.921, 3.465], [-1.96, 7.841, 3.465], [-9.802, 11.762, 3.465], [1.96, 3.921, 3.465], [-5.881, 7.841, 3.465], [-5.881, 11.762, 3.465], [0.0, 0.0, 4.852], [0.0, 3.921, 4.852], [-3.921, 11.762, 4.852], [-7.841, 11.762, 4.852], [0.0, 7.841, 4.852], [-3.921, 7.841, 4.852], [-0.031, 1.96, 6.238], [0.011, 5.882, 6.244], [-7.874, 9.79, 6.233], [-7.842, 13.725, 6.231], [-3.913, 5.888, 6.251], [-3.917, 9.791, 6.225], [-5.894, 9.733, 7.569], [1.942, 1.976, 7.578], [-1.968, 9.794, 7.624], [-5.904, 13.714, 7.649], [-1.939, 5.916, 7.635], [-1.972, 1.942, 7.669], [-5.927, 11.662, 8.929], [-9.829, 11.823, 8.978], [-5.899, 7.816, 9.022], [-1.952, 3.951, 8.995], [-1.939, 7.876, 9.056], [1.938, 3.862, 9.053], [-3.999, 11.695, 10.344], [-7.866, 11.697, 10.352], [-3.937, 7.823, 10.425], [-11.757, 11.719, 10.42], [-0.042, 3.91, 10.446], [-3.866, 4.041, 10.451], [-8.521, 9.733, 11.591], [-7.18, 13.625, 11.634], [-4.005, 9.788, 11.775], [-0.318, 1.904, 11.831], [0.156, 5.948, 11.737], [-3.507, 5.982, 11.942], [1.76, 5.802, 13.61], [-1.576, 6.645, 13.399], [-5.833, 10.487, 13.71], [-2.146, 9.468, 13.657], [2.905, 3.373, 13.815], [-3.473, 4.683, 14.12], [-7.996, 8.86, 13.917], [-0.62, 4.172, 14.005], [-4.494, 7.833, 13.75], [-9.334, 11.214, 13.942], [0.774, 1.642, 14.085], [-7.236, 13.0, 14.102], [-4.304, 9.86, 16.082], [1.259, 3.87, 16.15], [-7.517, 10.768, 16.146], [0.089, 6.651, 16.009], [-11.032, 11.235, 16.292], [-6.277, 7.91, 15.909], [-5.3, 5.164, 16.283], [-3.13, 6.997, 15.927], [-1.762, 4.596, 16.444], [-5.513, 12.606, 16.211], [-0.776, 1.942, 16.314], [-9.059, 13.193, 16.298], [-4.725, 7.56, 18.302], [-1.572, 6.934, 18.454], [-7.798, 8.193, 18.371], [1.001, 1.707, 18.489], [-7.264, 12.791, 18.409], [-2.247, 2.488, 18.621], [-2.783, 9.516, 18.476], [-3.55, 4.974, 18.492], [-5.91, 10.201, 18.373], [2.924, 3.694, 18.549], [-9.268, 10.878, 18.453], [-0.209, 4.371, 18.601], [-5.03, 5.276, 20.882], [-1.965, 4.733, 20.852], [-4.296, 9.787, 20.738], [-10.991, 11.24, 20.677], [-7.574, 10.485, 20.626], [1.247, 4.068, 20.913], [-3.099, 7.243, 20.793], [0.06, 6.636, 20.934], [-6.292, 7.882, 20.703], [-8.981, 13.157, 20.692], [-5.627, 12.492, 20.654], [-0.624, 2.016, 20.843]]}}, {"contact_face": "(110)", "contact_strains_percent": [5.6, -3.5], "area_angstrom2": 76.9, "formula": "Ge40In29Pd31Si45", "electron_barrier_eV": 0.76, "hole_barrier_eV": 0.27, "interface_energy_J_per_m2": 0.73, "k_mesh": [6, 2, 1], "largest_force_eV_per_angstrom": 0.05, "relaxation_settled": true, "thickest_mixed_layer_angstrom": 0.0, "contact_atoms": 60, "contact_atoms_over_3.6_angstrom_from_the_semiconductors": 39, "structure_from_the_learned_potential": {"lattice_angstrom": [[3.921, 3.921, 0.0], [-11.762, 7.841, 0.0], [-0.925, 1.243, 37.679]], "species": ["In", "In", "In", "In", "Pd", "In", "Pd", "Pd", "Pd", "Pd", "Pd", "In", "In", "Pd", "In", "In", "Pd", "In", "Pd", "Pd", "Si", "Si", "Si", "Si", "Si", "Pd", "Ge", "Ge", "Ge", "Ge", "Ge", "Si", "Si", "Si", "Si", "Si", "Ge", "Ge", "Ge", "Ge", "Ge", "Si", "Si", "Si", "Si", "Si", "Ge", "Ge", "Ge", "Ge", "Ge", "Si", "Si", "Si", "Si", "Si", "Ge", "Ge", "Ge", "Ge", "Ge", "Si", "Si", "Si", "Si", "Si", "Ge", "Ge", "Ge", "Ge", "Ge", "Si", "Si", "Si", "Si", "Si", "Ge", "Ge", "Ge", "Ge", "Ge", "Si", "Si", "Si", "Si", "Si", "Ge", "Ge", "Ge", "Ge", "Ge", "Si", "Si", "Si", "Si", "Si", "Ge", "Ge", "Ge", "Ge", "Ge", "Si", "Si", "Si", "Si", "Si", "Pd", "In", "Pd", "In", "In", "Pd", "Pd", "Pd", "Pd", "In", "Pd", "Pd", "In", "Pd", "Pd", "In", "In", "In", "In", "Pd", "Pd", "Pd", "Pd", "Pd", "In", "In", "In", "In", "In", "Pd", "Pd", "Pd", "Pd", "Pd", "In", "In", "In", "In", "In"], "cartesian_positions_angstrom": [[-10.488, 9.006, -16.164], [-3.977, 7.86, -16.391], [-7.143, 8.299, -16.358], [-0.578, 7.269, -16.445], [-2.617, 5.464, -16.295], [-2.177, 1.34, -16.14], [-8.41, 10.799, -16.334], [-5.832, 5.803, -16.417], [-0.311, 3.412, -16.068], [-5.334, 10.376, -16.346], [-8.67, 8.39, -14.156], [-7.574, 5.893, -14.125], [-4.268, 5.905, -14.091], [-2.995, 3.471, -14.089], [-0.805, 5.167, -13.95], [-7.002, 10.572, -13.934], [1.876, 3.462, -13.759], [-0.685, 2.107, -13.607], [-5.908, 8.046, -13.355], [-2.001, 7.632, -13.502], [-3.916, 7.85, -11.974], [-7.937, 7.954, -11.919], [-4.06, 3.863, -11.98], [0.682, 3.942, -11.648], [3.106, 3.782, -11.644], [-10.505, 8.682, -12.176], [-7.856, 5.917, -10.539], [-3.926, 5.861, -10.54], [-7.925, 9.744, -10.33], [0.029, 2.036, -10.3], [0.039, 5.943, -10.438], [-5.866, 9.817, -9.079], [-1.976, 5.86, -9.103], [-5.888, 5.891, -9.123], [-9.815, 9.737, -8.89], [-1.97, 2.022, -8.993], [-5.872, 7.837, -7.688], [-1.968, 7.847, -7.706], [1.966, 3.939, -7.615], [-9.799, 7.774, -7.57], [-1.96, 3.968, -7.609], [-0.007, -0.006, -6.22], [-3.917, 7.84, -6.272], [-7.81, 7.834, -6.244], [0.004, 3.934, -6.233], [-3.948, 3.926, -6.259], [0.0, 1.96, -4.852], [-7.841, 5.881, -4.852], [-7.841, 9.802, -4.852], [0.0, 5.881, -4.852], [-3.921, 5.881, -4.852], [-5.881, 9.802, -3.465], [-1.96, 5.881, -3.465], [-5.881, 5.881, -3.465], [1.96, 1.96, -3.465], [-1.96, 1.96, -3.465], [-9.802, 7.841, -2.079], [-5.881, 3.921, -2.079], [-5.881, 7.841, -2.079], [1.96, 3.921, -2.079], [-1.96, 3.921, -2.079], [-3.921, 7.841, -0.693], [0.0, 3.921, -0.693], [-3.921, 3.921, -0.693], [-7.841, 7.841, -0.693], [0.0, 0.0, -0.693], [-7.841, 5.881, 0.693], [0.0, 5.881, 0.693], [-3.921, 5.881, 0.693], [-7.841, 9.802, 0.693], [0.0, 1.96, 0.693], [-1.96, 5.881, 2.079], [1.96, 1.96, 2.079], [-1.96, 1.96, 2.079], [-5.881, 5.881, 2.079], [-5.881, 9.802, 2.079], [-5.881, 3.921, 3.465], [1.96, 3.921, 3.465], [-1.96, 3.921, 3.465], [-5.881, 7.841, 3.465], [-9.802, 7.841, 3.465], [0.0, 3.921, 4.852], [-7.841, 7.841, 4.852], [0.0, 0.0, 4.852], [-3.921, 3.921, 4.852], [-3.921, 7.841, 4.852], [0.085, 5.882, 6.213], [-7.878, 9.794, 6.292], [0.021, 1.961, 6.265], [-3.921, 5.882, 6.247], [-7.906, 5.878, 6.203], [-1.87, 5.882, 7.552], [-5.967, 5.886, 7.567], [-1.916, 1.964, 7.683], [-5.895, 9.792, 7.663], [-9.839, 9.786, 7.747], [-5.868, 3.918, 8.919], [-1.87, 3.98, 9.003], [-5.955, 7.797, 9.005], [1.938, 3.962, 9.129], [-9.841, 7.776, 9.13], [-3.901, 4.668, 10.144], [-3.927, 7.098, 10.126], [-0.014, 4.104, 10.568], [-7.898, 11.322, 10.58], [-7.846, 7.906, 10.527], [2.087, 4.546, 11.967], [0.635, 2.024, 12.081], [-9.81, 7.406, 12.01], [-2.049, 7.941, 12.183], [-2.544, 3.348, 12.336], [-8.104, 9.588, 12.17], [-3.978, 5.946, 12.25], [-0.718, 5.518, 12.357], [-7.05, 6.54, 12.342], [-5.334, 8.68, 12.407], [-1.115, 2.232, 14.422], [-4.395, 3.736, 14.473], [-7.835, 11.446, 14.253], [-3.5, 8.516, 14.535], [1.825, 1.83, 14.562], [0.639, 4.434, 14.467], [-8.459, 7.365, 14.469], [-2.318, 5.567, 14.618], [-5.33, 6.404, 14.671], [-10.224, 7.552, 16.713], [-6.958, 6.744, 16.8], [2.292, 4.151, 16.697], [-0.984, 4.853, 16.969], [-3.934, 5.338, 16.903], [-8.215, 9.483, 16.746], [-5.16, 8.894, 16.638], [0.244, 2.274, 16.828], [-2.86, 2.812, 16.698], [-6.115, 3.712, 16.887], [-6.552, 9.324, 19.008], [-3.255, 8.804, 19.116], [-9.797, 9.876, 19.055], [-1.383, 2.622, 19.269], [-4.45, 3.094, 19.049], [-8.522, 7.343, 19.026], [-5.163, 6.782, 18.937], [-11.781, 7.942, 19.04], [0.662, 4.5, 19.137], [-2.57, 5.165, 19.29]]}, "structure_relaxed_in_r2scan": {"lattice_angstrom": [[3.921, 3.921, 0.0], [-11.762, 7.841, 0.0], [-0.943, 1.18, 37.668]], "species": ["In", "In", "In", "In", "Pd", "In", "Pd", "Pd", "Pd", "Pd", "Pd", "In", "In", "Pd", "In", "In", "Pd", "In", "Pd", "Pd", "Si", "Si", "Si", "Si", "Si", "Pd", "Ge", "Ge", "Ge", "Ge", "Ge", "Si", "Si", "Si", "Si", "Si", "Ge", "Ge", "Ge", "Ge", "Ge", "Si", "Si", "Si", "Si", "Si", "Ge", "Ge", "Ge", "Ge", "Ge", "Si", "Si", "Si", "Si", "Si", "Ge", "Ge", "Ge", "Ge", "Ge", "Si", "Si", "Si", "Si", "Si", "Ge", "Ge", "Ge", "Ge", "Ge", "Si", "Si", "Si", "Si", "Si", "Ge", "Ge", "Ge", "Ge", "Ge", "Si", "Si", "Si", "Si", "Si", "Ge", "Ge", "Ge", "Ge", "Ge", "Si", "Si", "Si", "Si", "Si", "Ge", "Ge", "Ge", "Ge", "Ge", "Si", "Si", "Si", "Si", "Si", "Pd", "In", "Pd", "In", "In", "Pd", "Pd", "Pd", "Pd", "In", "Pd", "Pd", "In", "Pd", "Pd", "In", "In", "In", "In", "Pd", "Pd", "Pd", "Pd", "Pd", "In", "In", "In", "In", "In", "Pd", "Pd", "Pd", "Pd", "Pd", "In", "In", "In", "In", "In"], "cartesian_positions_angstrom": [[-10.474, 9.03, -16.155], [-4.017, 7.834, -16.435], [-7.124, 8.3, -16.34], [-0.595, 7.28, -16.419], [-2.612, 5.459, -16.256], [-2.142, 1.364, -16.146], [-8.391, 10.813, -16.306], [-5.888, 5.758, -16.355], [-0.296, 3.452, -16.054], [-5.308, 10.37, -16.336], [-8.683, 8.398, -14.148], [-7.584, 5.875, -14.102], [-4.272, 5.939, -14.072], [-2.963, 3.483, -14.078], [-0.789, 5.176, -13.906], [-6.997, 10.569, -13.922], [1.812, 3.596, -13.758], [-0.647, 2.124, -13.601], [-5.922, 8.053, -13.306], [-1.963, 7.637, -13.502], [-3.88, 7.821, -11.954], [-7.947, 7.923, -11.904], [-4.057, 3.855, -11.958], [0.714, 3.942, -11.58], [3.098, 3.79, -11.6], [-10.508, 8.664, -12.168], [-7.865, 5.893, -10.533], [-3.926, 5.846, -10.524], [-7.918, 9.726, -10.335], [0.007, 2.024, -10.292], [0.028, 5.942, -10.422], [-5.871, 9.807, -9.062], [-1.981, 5.854, -9.08], [-5.894, 5.882, -9.113], [-9.819, 9.727, -8.892], [-1.982, 2.022, -8.97], [-5.878, 7.828, -7.682], [-1.973, 7.843, -7.697], [1.96, 3.93, -7.621], [-9.8, 7.772, -7.566], [-1.963, 3.963, -7.592], [-0.01, -0.008, -6.22], [-3.922, 7.839, -6.27], [-7.814, 7.833, -6.24], [0.005, 3.931, -6.229], [-3.95, 3.926, -6.252], [0.0, 1.96, -4.852], [-7.841, 5.881, -4.852], [-7.841, 9.802, -4.852], [0.0, 5.881, -4.852], [-3.921, 5.881, -4.852], [-5.881, 9.802, -3.465], [-1.96, 5.881, -3.465], [-5.881, 5.881, -3.465], [1.96, 1.96, -3.465], [-1.96, 1.96, -3.465], [-9.802, 7.841, -2.079], [-5.881, 3.921, -2.079], [-5.881, 7.841, -2.079], [1.96, 3.921, -2.079], [-1.96, 3.921, -2.079], [-3.921, 7.841, -0.693], [0.0, 3.921, -0.693], [-3.921, 3.921, -0.693], [-7.841, 7.841, -0.693], [0.0, 0.0, -0.693], [-7.841, 5.881, 0.693], [0.0, 5.881, 0.693], [-3.921, 5.881, 0.693], [-7.841, 9.802, 0.693], [0.0, 1.96, 0.693], [-1.96, 5.881, 2.079], [1.96, 1.96, 2.079], [-1.96, 1.96, 2.079], [-5.881, 5.881, 2.079], [-5.881, 9.802, 2.079], [-5.881, 3.921, 3.465], [1.96, 3.921, 3.465], [-1.96, 3.921, 3.465], [-5.881, 7.841, 3.465], [-9.802, 7.841, 3.465], [0.0, 3.921, 4.852], [-7.841, 7.841, 4.852], [0.0, 0.0, 4.852], [-3.921, 3.921, 4.852], [-3.921, 7.841, 4.852], [0.073, 5.878, 6.205], [-7.872, 9.796, 6.292], [0.022, 1.966, 6.258], [-3.923, 5.881, 6.261], [-7.892, 5.883, 6.194], [-1.869, 5.874, 7.553], [-5.97, 5.885, 7.574], [-1.92, 1.975, 7.651], [-5.879, 9.78, 7.644], [-9.834, 9.79, 7.735], [-5.885, 3.907, 8.911], [-1.873, 3.965, 9.009], [-5.957, 7.804, 9.017], [1.951, 3.979, 9.099], [-9.836, 7.774, 9.106], [-3.93, 4.663, 10.085], [-3.92, 7.086, 10.126], [-0.0, 4.063, 10.552], [-7.898, 11.291, 10.539], [-7.843, 7.974, 10.513], [2.106, 4.57, 11.964], [0.646, 2.017, 12.087], [-9.797, 7.398, 11.977], [-2.091, 7.918, 12.247], [-2.563, 3.311, 12.322], [-8.124, 9.624, 12.172], [-3.947, 5.833, 12.22], [-0.727, 5.481, 12.362], [-7.032, 6.561, 12.336], [-5.32, 8.694, 12.405], [-1.154, 2.293, 14.497], [-4.44, 3.686, 14.528], [-7.835, 11.478, 14.241], [-3.499, 8.63, 14.583], [1.82, 1.851, 14.571], [0.656, 4.439, 14.463], [-8.47, 7.404, 14.437], [-2.343, 5.505, 14.599], [-5.28, 6.452, 14.644], [-10.23, 7.574, 16.682], [-6.995, 6.811, 16.75], [2.331, 4.197, 16.701], [-1.002, 4.865, 16.937], [-3.975, 5.344, 16.938], [-8.222, 9.499, 16.726], [-5.17, 8.898, 16.658], [0.285, 2.304, 16.843], [-2.86, 2.814, 16.723], [-6.135, 3.689, 16.848], [-6.632, 9.33, 18.955], [-3.264, 8.734, 19.084], [-9.789, 9.882, 19.072], [-1.342, 2.63, 19.255], [-4.442, 3.108, 19.053], [-8.541, 7.302, 19.014], [-5.238, 6.757, 18.943], [-11.775, 7.94, 19.042], [0.683, 4.508, 19.112], [-2.549, 5.186, 19.283]]}}], "notes_on_the_results": {"notes": ["the chemical potentials given are in the middle of the range that the two crystals allow; the search could add or remove atoms at those, as if from a reservoir, and the interface energy includes what that gained; had the two crystals been their only source, with pure elements left over, the same cells would give about 1.0 J/m², or less if those elements reacted in turn"]}, "run_times": ["structure search with the learned potential PET-MAD, 5 runs (145 to 181 atoms): 528 to 656 s each on 16 vCPUs (AMD EPYC).", "r²SCAN relaxation in our DFT code, 4 runs (145 to 181 atoms): 199 to 401 s each on 16 vCPUs (AMD EPYC, Intel Xeon).", "r²SCAN single point in our DFT code (166 atoms): 895 s on 16 vCPUs (AMD EPYC).", "r²SCAN single point in our DFT code, 2 runs (160 to 181 atoms): 150 to 164 s each on 60 vCPUs (AMD EPYC).", "r²SCAN single point in our DFT code (145 atoms): 215 s on 16 vCPUs (Intel Xeon)."]}